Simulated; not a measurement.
{"formula": "Mg8Ni2Rh", "space_group": "C2/m", "property": "plasma frequency and Fermi velocity", "method": {"name": "r²SCAN", "program": "The DFT code and BoltzTraP2 26.3.1", "known_error": "In our tests on 28 metals, its plasma frequencies missed the measured ones by 13% in the median and were mostly too high, most of all in the magnets Fe and FeSn, at 1.7 and 2.6 times the measured."}, "notes": ["BoltzTraP2 interpolated the bands from 2480 irreducible k-points. The sums over the Fermi surface are at 300 K, without spin–orbit coupling. The plasma frequency is Drude's, unscreened. All electrons are taken to have one mean free path λ, which isn't calculated. Correlations that make electrons heavier are left out."], "values": {"plasma_frequency_eV": 4.49, "rms_fermi_velocity_1e5_m_per_s": 5.9, "resistivity_times_mean_free_path_1e-16_ohm_m2": 15.2, "lowest_plasma_frequency_eV": 4.08, "highest_plasma_frequency_eV": 4.69, "resistivity_times_mean_free_path_along_best_axis_1e-16_ohm_m2": 13.9, "resistivity_times_mean_free_path_along_worst_axis_1e-16_ohm_m2": 18.2}, "structure": {"cell": {"a": 13.868, "b": 4.421, "c": 6.781, "beta": 115.25}, "sites": [["Mg", "4i", 0.1161, 0, 0.4507], ["Mg", "4i", 0.1749, 0, 0.9264], ["Mg", "4i", 0.3474, 0, 0.7848], ["Mg", "4i", 0.4595, 0, 0.2628], ["Ni", "4i", 0.2868, 0, 0.3484], ["Rh", "2a", 0, 0, 0]], "relaxed_in": "r²SCAN", "starting_structure": "a calculated one from the Alexandria database"}, "ground_state": {"method": "r²SCAN", "program": "dft", "energy_above_hull_meV_per_atom": 73, "magnetic_order": "none"}, "notes_on_the_results": {"notes": ["The plasma frequency is 4.69 eV along b, 4.66 at 13° from [10−1] and 4.08 at 27° from [101], with a root mean square of 4.49. On their own k-mesh, these sums have 0.38 states per eV and atom at the Fermi level.", "The resistivity times λ is 13.9 × 10⁻¹⁶ Ω m² at 15° from [10−1], 14.2 along b and 18.2 at 26° from [101], with a harmonic mean of 15.2."]}, "run_times": {"this_property": ["r²SCAN single point with band energies, 8 runs (11 atoms, 240 k-points): from 11 s (bands at 121 k-points) to 39 s (bands at 1,240 k-points) on 16 vCPUs (AMD EPYC), summing to 2.7 min.", "BoltzTraP2, band interpolation and Boltzmann transport, 4 runs (11 atoms, 7 bands): from 6 s (121 irreducible k-points) to 30 s (2,480 irreducible k-points) on 4 vCPUs (Intel Xeon), summing to 51 s.", "Together these used 46 vCPU-minutes."]}}